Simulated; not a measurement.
{"formula": "Pd6B", "space_group": "Fddd", "property": "orbital make-up of the electronic states", "method": {"name": "r²SCAN, with Löwdin's projections of the states", "program": "our DFT code", "known_error": "In our tests on 61 crystals, our DFT code and VASP agreed within 0.05 eV on a centre and 1 point on a share nine times in ten, but another choice of orbitals often changes a share by 10 to 60% of itself, and typically moves a centre by 0.1 eV, or by 0.3 for an early metal's d and 0.7 for a metal's p."}, "notes": ["Our DFT code projects the states on free atoms' orbitals, made orthogonal by Löwdin's method, and our own script averages over energy, so counts and shares are approximate.", "A shell's centre is the mean energy of the middle 80% of its filled states, over all its element's atoms, and its marks are the means around their 10% and 90% points. Its count includes its share of the bonds, so a formally empty shell has one too.", "Energies are from the Fermi level, and states are counted down to −12 eV, or −17 for B 2p. A shell may have gaps between its marks, so its centre is a mean and needn't be a level. Weight in a distant band can pull a mark far out, and the centre too.", "Densities of states are of both spins, and are converged to about 5%, except beside narrow peaks and in dips. Those at the Fermi level are averaged over about 0.1 eV, so beside a steep edge they take in its tail.", "The rest of the states lies in shells that aren't named, such as most elements' outer s, or in no orbital, as between the atoms. Most metals' empty p shells aren't projected on, so their neighbours' counts and shares take in part of that weight."], "values": {"filled_shells": {"Pd 4d": {"electrons_per_atom": 9.3, "centre_eV": -2.49, "lower_mark_eV": -4.7, "upper_mark_eV": -0.5}, "B 2p": {"electrons_per_atom": 2.2, "centre_eV": -4.96, "lower_mark_eV": -5.8, "upper_mark_eV": -2.2}}, "states_at_the_fermi_level_per_eV_per_atom": 0.53, "mean_states_per_eV_per_atom_in_ranges_from_the_fermi_level": {"−1.5 to 0 eV": 1.6, "−0.3 to 0 eV": 1.33, "0 to 0.3 eV": 0.3, "0 to 1.5 eV": 0.29}, "shares_at_the_fermi_level_percent": {"Pd 4d": 86, "B 2p": 2, "the rest": 12}, "states_at_the_fermi_level_per_eV_per_atom_of_its_element": {"Pd 4d": 0.53, "B 2p": 0.069}}, "structure": {"origin_choice": 2, "cell": {"a": 5.707, "b": 8.013, "c": 17.149}, "sites": [["Pd", "16f", 0.125, 0.3811, 0.125], ["Pd", "32h", 0.1202, 0.3747, 0.7896], ["B", "8a", 0.125, 0.125, 0.125]], "relaxed_in": "r²SCAN", "starting_structure": "a calculated one from the Materials Project"}, "ground_state": {"method": "r²SCAN", "program": "our DFT code", "energy_above_hull_meV_per_atom": 0, "magnetic_order": "none"}, "notes_on_the_results": {"notes": ["Within 1.5 eV of the Fermi level the density of states, per eV and atom and averaged over about 0.1 eV, is highest (2.16) at −0.40 eV. Within 1.5 eV of the Fermi level it is lowest (0.27) at +1.00 eV."]}, "run_times": {"this_property": ["Our DFT code, r²SCAN single point with density of states (14 atoms, 8×8×8 k-mesh, 15×15×15 k-mesh for the density of states): 75 s on 16 vCPUs (AMD EPYC)."]}}